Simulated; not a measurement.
{"fragment": "B2", "formula": "B2", "face": "Al₃Ta(110)", "about": "Part of a survey of atoms and small clusters of C, B, Si and P, some with N or O, which a precursor or co-reactant might leave in the thermal atomic layer deposition of Al3Ta on itself. The slab was cut from the crystal at rev-vdW-DF2's lattice (a = 3.846, c = 8.550 Å), and is 8.1 Å thick, with its lowest 57% of atoms held and Al outermost. In rev-vdW-DF2 it had the lowest surface energy of 23 endings of 9 low-index faces that aren't polar, each in its smallest cell, at chemical potentials midway between those of the film's equilibria with its two neighbouring solids. In rev-vdW-DF2's tests of this slab with Cl, CO and an adatom, a finer k-mesh than the energies' moved an energy of adsorption by up to 0.01 eV (0.7%), a wider cell (where the site was the same) by 0.01 eV (0.6%), and more held layers by 0.04 eV (2.3%), where the percentages are of those energies' mean size.", "method": "Plane-wave PAW DFT. rev-vdW-DF2 made the structures and vibrations, from starts that learned potentials proposed, and r²SCAN+rVV10, optB88-vdW and RPBE are single points on those structures. optB88-vdW is close kin to rev-vdW-DF2, so their agreement shows little, and RPBE has no dispersion, so it binds large fragments too weakly. A star marks what is adsorbed. Each fragment is alone in its cell on a clean face, where a film that grows is crowded and rough. Energies are electronic, with no zero-point energy unless they say so. The slab is Al66Ta18, with its lowest 48 atoms held, in a cell of 1.40 nm² by 22.5 Å, with a dipole correction. Its k-mesh is 2×2 shifted for structures and 3×3 for energies, which are extrapolated from a Gaussian smearing of 0.2 eV. Each energy had a search for lower electronic states. rev-vdW-DF2's also tested for a magnet, and the other methods have spin only where it found one. Free molecules and solids were relaxed in rev-vdW-DF2 too, in cells and meshes of their own, and each method has one cutoff for them and the slab. Atoms count as bonded within 1.22 times the sum of their covalent radii plus 0.1 Å, and hollows of different stacking aren't told apart. Wavenumbers are with the slab held still, so by the reduced mass the stretch of a bond to one of its atoms is too low, by up to about half where that atom is much the lighter.", "search": "The learned potential PET-MAD relaxed 40 starts, which were made by docking it at random sites. It then tried 16 changes to the lowest. Another learned potential relaxed 48 more starts. DFT relaxed 2 of the proposed structures.", "known_errors": ["Against 9 binding energies of H, O and small molecules on Ru, Rh and Ir, derived from measurements, the mean absolute error was 0.33 eV (29% of the mean size) in rev-vdW-DF2, 0.49 (43%) in r²SCAN+rVV10, 0.33 (29%) in optB88-vdW and 0.29 (25%) in RPBE. In rev-vdW-DF2, all of them were too strong. RPBE's error is mostly that of NH₃ and two alkanes, which it binds too weakly or not at all. In rev-vdW-DF2, 7 differences between them of over 0.2 eV (0.61 on average) were 25% off, and 100% had the right sign. So rev-vdW-DF2 missed our pass mark (0.2 eV and 25%, with differences under 50% off and 85% right in sign). Trends between faces are barely tested. No measured case had a halogen, a precursor or a large ligand, or was on Mo or a compound.", "No measured case had B, Si, P, a bare cluster or a C–C scission, and the error in an energy of formation grows with each atom.", "A random 75 early fragments were searched again, about three times as hard and from another seed. In rev-vdW-DF2 that found a state over 0.1 eV lower (3% of a mean formation energy) in 6 of them, by at most 0.8 eV. The larger ones among them had had about 50 to 65 starts on PET-MAD, where later ones have 112."], "formation_energy_eV": {"reaction": "2 BH3(g) → B2* + 3 H2(g)", "rev-vdW-DF2": -0.59, "r²SCAN+rVV10": -0.49, "optB88-vdW": -0.37, "RPBE": -0.18, "range": "0.41 eV, 101% of their mean size (0.22 eV without RPBE)", "signs": "agree"}, "formation_energy_per_atom_eV": {"rev-vdW-DF2": -0.3, "r²SCAN+rVV10": -0.24, "optB88-vdW": -0.19, "RPBE": -0.09}, "in_rev-vdW-DF2": {"bonded": "B to 3 Al and 1 Ta (×2)", "bonds_to_the_slab_Å": {"B1–Al(s)": [2.06, 2.26, 2.26], "B1–Ta(s)": [2.4], "B2–Al(s)": [2.06, 2.26, 2.26], "B2–Ta(s)": [2.4]}, "own_bonds_Å": {"B1–B2": 1.63}, "bader_charge_e": -3.31, "bader_charges_e": {"B1": -1.66, "B2": -1.66}, "work_function_eV": {"clean": 4.01, "with_it": 4.05}, "d_band_centre_of_the_bonded_atoms_when_clean_eV": 0.47, "largest_move_of_a_slab_atom_Å": 0.46, "wavenumbers_cm-1": "296 443 462 484 602 899", "poses_and_their_eV_above_it_on_the_structures_mesh": [["B to 3 Al and 1 Ta (×2)", 0.0], ["B to 2 Al and 1 Ta (×2)", 0.52]], "structure_Å": "B1 0.00 0.00 0.37; B2 -1.63 0.00 0.37; Ta(s) 1.87 0.00 -1.12; Al(s) -0.82 0.01 -1.51; Al(s) 0.57 2.17 0.09; Al(s) 0.57 -2.17 0.09; Ta(s) -3.51 0.00 -1.12; Al(s) -2.20 -2.16 0.09; Al(s) -2.20 2.17 0.09"}, "run_times": ["a search for a fragment's poses with the learned potential PET-MAD (86 atoms): 213 s on 16 vCPUs (Intel Xeon).", "relaxations with a learned potential, and not DFT (86 atoms): 3 s on one shared H100.", "rev-vdW-DF2 relaxation of a slab, 3 runs (84 to 86 atoms): 35 to 74 s each on 16 vCPUs (AMD EPYC, Intel Xeon).", "rev-vdW-DF2 single point on a slab, with a search for lower electronic states, 3 runs (84 to 86 atoms): 15 to 207 s each on 16 vCPUs (AMD EPYC).", "r²SCAN+rVV10 single point on a slab, with a search for lower electronic states, 2 runs (84 to 86 atoms): 89 to 161 s each on 16 vCPUs (AMD EPYC, Intel Xeon).", "optB88-vdW single point on a slab, with a search for lower electronic states, 2 runs (84 to 86 atoms): 41 to 43 s each on 16 vCPUs (AMD EPYC).", "RPBE single point on a slab, with a search for lower electronic states, 2 runs (84 to 86 atoms): 25 to 100 s each on 16 vCPUs (AMD EPYC, Intel Xeon).", "rev-vdW-DF2 force constants of an adsorbate by finite differences in the DFT code (86 atoms): 245 s on 16 vCPUs (Intel Xeon)."]}